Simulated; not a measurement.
{"formula": "Sc6IrGa5", "space_group": "Cmmm", "property": "Mössbauer parameters", "of": {"nucleus": "193Ir"}, "method": {"name": "r²SCAN", "program": "dft", "known_error": "These runs use's own PAW data, which differ from the ground state's."}, "notes": ["Spin–orbit coupling is left out, which can move the gradients at and beside Ir. In our tests it moved some heavy elements' by next to nothing, and Bi's in Bi₂Se₃ by over half."], "values": {"sites": {"Ir": {"isomer_shift_mm_per_s": 1.39, "quadrupole_splitting_mm_per_s": 0.84, "Vzz_1e21_V_per_m2": 4.98, "asymmetry": 0.75, "Vzz_axis": "along b"}}}, "structure": {"cell": {"a": 4.704, "b": 14.105, "c": 6.598}, "sites": [["Sc", "4k", 0, 0, 0.2481], ["Sc", "8n", 0, 0.3368, 0.2455], ["Ir", "2b", 0.5, 0, 0], ["Ga", "2c", 0.5, 0, 0.5], ["Ga", "4i", 0, 0.1658, 0], ["Ga", "4j", 0, 0.1706, 0.5]], "relaxed_in": "r²SCAN", "starting_structure": "a calculated one from the Alexandria database"}, "ground_state": {"method": "r²SCAN", "program": "dft", "energy_above_hull_meV_per_atom": 35, "magnetic_order": "none"}, "notes_on_the_results": {"notes": ["The parameters are for atoms at rest. Velocities are for the γ ray of 73 keV. The splitting has the sign of eQVzz, for the ground level's tabulated quadrupole moment Q of +751 mb (Stone, IAEA, INDC(NDS)-0833, 2021).", "At Ir, a coarser mesh of k-points changes the quadrupole splitting by 0.05 mm/s.", "By Löwdin's projections in the DFT code, Ir's d orbitals hold 8.03 electrons, and dxy + dx²−y² − (dxz + dyz)/2 − dz² is 0.00, with z along the axis of Vzz. These counts move charge from anions to cations, so they compare only between sites with like neighbours, and to about 0.03 electron. A positive imbalance makes Vzz more positive, but uneven p orbitals, which aren't counted, often outweigh it.", "The isomer shift is against Ir metal, from the density at the nucleus by a straight line that is fitted to the measured shifts of 7 sites. So few sites make the known error itself unsure, and five of them are complex ions, which we calculated in salts of our own choice."]}, "run_times": {"this_property": ["r²SCAN single point with electric field gradients (12 atoms, 900 k-points): 2.5 min on 4 vCPUs (Intel Xeon).", "r²SCAN single point with electric field gradients on a coarser k-mesh as a check (12 atoms, 432 k-points): 41 s on 4 vCPUs (Intel Xeon).", "r²SCAN single point (12 atoms, 432 k-points): 21 s on 16 vCPUs (AMD EPYC).", "Together these used 18 vCPU-minutes."]}}